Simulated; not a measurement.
{"property": "binding of a point defect to a dislocation", "host": "CdTe", "host_structure": "zinc-blende", "dislocation": "Frank partial of interstitial type", "burgers_vector": "1/3⟨111⟩, 3.79 Å long", "line": "⟨110⟩", "fault_plane": "{111}", "core": "Cd core", "form": "a bonding that the learned potential proposed", "defect": "S in place of Te", "series": ["Substitutes for Te, and its vacancy, at the Frank partial of interstitial type (Cd core) in CdTe, by defect", "S in place of Te at the dislocations of CdTe, by dislocation"], "definition": "The defect's energy in the perfect crystal less that at its best place found at the core, each over the same cell without it, so that a positive value means attraction. The defect is defined by the atoms added and removed, and may take any shape. The main value has the Fermi level 65% of the way up each method's own gap, which is about as near to the middle as the clean cores stay neutral in HSE06, and on each side the charge that HSE06 makes stable there, among those found. The cores' own bands keep their filling.", "cell": "A periodic cell of 624 atoms, 18.5 Å long along the line, has two straight dislocations of opposite sign, joined by a ribbon of extrinsic stacking fault. Each lies 24 Å from the nearest other, and the cell was strained to cancel its mean stress, except along the line. The two cores are chemically unlike, and can carry opposite charges, which shifts each one's electrostatic potential. One dislocation takes the defect.", "method": "Plane-wave PAW DFT in our DFT code, at 0 K, with no vibrations or spin–orbit coupling. Every run has a cutoff of 330 eV (the middle of its fade, and below the program's default for many elements), with our DFT code's larger frozen core for Cd and Te, and Gaussian smearing of 0.01 eV. r²SCAN relaxed the structures, at its own lattice. The values in HSE06 and a dielectric-dependent r²SCAN hybrid (13.3% exact exchange, which is 1/ε∞ in r²SCAN) are single points on those. Each supercell's energy follows our DFT code's search for lower electronic states, magnetic ones included. The reference is a perfect supercell of 576 atoms with the same length along the line. Forces are under 0.02 eV/Å, at the k-point (¼, ¼, ¼). Charged cells have Kumagai and Oba's correction, with r²SCAN's static permittivity (a mean of 10.7), and the two cells are aligned by the potential at the atoms farthest from the cores. A charge counts only where our own test finds its carriers bound to the defect, and not spread through the cell or along a core. A carrier that only a hybrid's own relaxation would trap is missed.", "search": "At the core the learned potential PET-MAD made 62 relaxations, from unlike sites and from random leaps. At each charge of the main search another learned potential relaxed 42 starts. DFT relaxed 26 structures: the lowest of those and some sites picked for their strain or bonding, and at other charges its own lowest and some with a bond opened. The perfect crystal was searched likewise, with 3 in DFT.", "known_errors": "This kind of calculation missed its small check against measurements. In Si, r²SCAN binds neutral O 44% and neutral B 90% more strongly than measured, and neutral Au 53% more weakly, though measurements average over sites. A weaker check of sites, mostly against images of nitride alloys, passed with 9 of 10: in eight cases in GaN, AlN and diamond (four from one experiment) r²SCAN puts the solute on the observed side of the core, as its size alone would, and in GaN it picks the dislocation that gathers more Al, but not the one that gathers more Mg. Binding energies in other hosts, and the charge levels, are unchecked. In 15 repeats, a cell with 1.8 times the atoms changed r²SCAN's binding by 0.025 eV (3%) on average, and by up to 0.08 eV (20%) for a charged dopant in GaAs. In 5, a longer line changed it by 0.016 eV (1%) on average. In 29 random cases, two searches from different seeds, one twice as wide and neither with exchanges of atoms, gave main values within 0.05 eV in 25. For a vacancy and an interstitial in SiC they differed by 0.6 and 0.7 eV (19 and 66%). In 6 cases the energy at some charge differed by over 0.1 eV, so the other charges and the levels are less sure. On 67 bindings in 14 semiconductors, r²SCAN in VASP differed by 0.024 eV (2%) on average, and at most by 0.18 eV (43%), for Cu in InP. That leaves out five in which VASP ended in another spin state, and those in which it gave no value. In 58 tests of r²SCAN, PBEsol and RPBE on small cells, these settings gave forces within 0.5% of those at 600 eV with the default cores.", "charge": {"at_the_core": 0, "in_the_perfect_crystal": 0}, "binding_energy_eV": {"r²SCAN": 0.37, "HSE06": 0.37, "dielectric-dependent r²SCAN hybrid": 0.38}, "agreement": "All find attraction. They span 0.01 eV, or 3% of their mean size.", "by_charge": {"+2": {"r²SCAN at the core": "4 Cd at 2.55–2.58 Å, 0.0 μB, but not stable while the clean core is neutral, so the core itself may hold these carriers", "r²SCAN in the perfect crystal": "leaves holes in a band"}, "+1": {"r²SCAN at the core": "4 Cd at 2.54–2.57 Å, 1.0 μB, but not stable while the clean core is neutral, so the core itself may hold these carriers", "r²SCAN in the perfect crystal": "not calculated"}, "0": {"r²SCAN at the core": "4 Cd at 2.53–2.61 Å, 0.0 μB", "r²SCAN in the perfect crystal": "4 Cd at 2.60 Å, 0.0 μB", "binding_eV": {"r²SCAN": 0.37, "HSE06": 0.37}}, "−2": {"r²SCAN at the core": "changes the other dislocation's bonds, probably by passing carriers to it", "r²SCAN in the perfect crystal": "leaves electrons in a band"}}, "charge_levels": {"about": "Transitions between the charges that count, in eV above the perfect crystal's valence edge, so with no shallow, hydrogen-like ones. HSE06 has only the charges that r²SCAN makes stable, or nearly so, in or near its gap, at the core or in the crystal. The core's are given only within the window in which the clean core stays neutral, as judged by the clean array's bands and by opening or forming a bond to trap two carriers, with like trials of one.", "r²SCAN": {"crystal's_gap": 1.17, "in_the_perfect_crystal": "none found", "window": [0.67, 1.15], "at_the_core": "none found", "binding_eV_with_the_Fermi_level_at_the_window's_ends": [0.37, 0.37]}, "HSE06": {"crystal's_gap": 1.52, "in_the_perfect_crystal": "none found", "window": [0.93, 1.49], "at_the_core": "none found", "binding_eV_with_the_Fermi_level_at_the_window's_ends": [0.37, 0.37]}}, "by_place": {"about": "r²SCAN's binding at each unlike place that it relaxed, with the charge 0 there and in the perfect crystal.", "columns": ["x from the core's middle (Å)", "y", "the clean site's volume (% over the crystal's)", "nearest atoms", "binding (eV)"], "rows": [[3.8, 0.6, -9.7, "4 Cd at 2.53–2.61 Å", 0.37], [3.8, 0.6, -9.3, "4 Cd at 2.53–2.61 Å", 0.37], [12.8, -10.8, 0.1, "4 Cd at 2.60 Å", 0.0, "between the dislocations"], [-2.1, -1.8, 2.9, "4 Cd at 2.58–2.72 Å", -0.19], [4.0, 0.6, -9.3, "4 Cd at 2.52–2.60 Å", -0.22], [-3.2, 2.5, 6.2, "4 Cd at 2.63–2.73 Å", -0.34]]}, "structures_in_r²SCAN": {"about": "Of the main states. Atoms are given in Å from the guest, with z along the line, and at the core y normal to {111}. The crystal's nearest neighbours are 2.84 Å apart. A Löwdin charge depends on its basis, and suits only a comparison of the two places.", "clean_core": {"period_ang": 4.64, "in_9.27_ang_of_line": {"rings_of_3_4_5_or_7_atoms": {"5": 2, "7": 4}, "atoms_without_their_four_usual_neighbours": {"Cd bonded to 1 Cd and 2 Te": 4}}, "shortest_and_longest_bonds_ang": {"Cd–Te": [2.79, 2.97], "Cd–Cd": [2.66, 2.66]}, "least_and_greatest_bond_angle_deg": [76, 154]}, "at_the_core": {"ang_from_the_core's_middle": 3.9, "side": "the extra half-plane's (compressed)", "clean_site's_Voronoi_volume_percent_over_the_crystal's": -9.7, "clean_site's_neighbours": {"Cd": 4}, "electron's_potential_energy_at_the_clean_site_over_the_far_atoms'_eV": 0.36, "nearest_atoms": "4 Cd at 2.53–2.61 Å", "ang_off_its_site": 0.23, "host_atoms_that_moved_over_0.3_bonds": 0, "Lowdin_charge_e": -1.15, "moment_added_to_the_cell_muB": 0.0, "atoms": ["S 0.00 0.00 0.00", "Cd 1.06 0.85 -2.14", "Cd 1.08 0.79 2.17", "Cd 0.01 -2.55 -0.12", "Cd -2.52 0.49 -0.46", "Cd -3.56 -1.42 1.62", "Te -1.50 -3.37 2.12", "Cd -2.76 0.58 3.25", "Cd -3.45 -1.30 -2.27", "Te 0.87 3.61 2.31", "Te -1.43 -3.37 -2.40", "Te 0.85 3.65 -2.29", "Te 3.76 0.00 2.26", "Te 3.73 0.00 -2.33", "Te -3.05 3.17 0.12", "Te 2.57 -3.69 -0.02", "Cd -0.52 4.46 0.02", "Te -0.22 0.03 -4.54", "Te -0.23 0.02 4.55"]}, "in_the_perfect_crystal": {"nearest_atoms": "4 Cd at 2.60 Å", "ang_off_its_site": 0.0, "host_atoms_that_moved_over_0.3_bonds": 0, "Lowdin_charge_e": -1.1, "moment_added_to_the_cell_muB": 0.0, "relaxation_volume_from_the_cell's_pressure_ang3": -22.9, "atoms": ["S 0.00 0.00 0.00", "Cd 0.00 -2.60 0.00", "Cd 2.45 0.87 0.00", "Cd -1.22 0.86 2.13", "Cd -1.22 0.86 -2.13", "Te -1.31 3.71 2.29", "Te -1.31 3.72 -2.29", "Te -3.94 0.00 2.29", "Te -3.94 0.00 -2.29", "Te 3.95 0.00 -2.28", "Te 3.95 0.00 2.28", "Te 1.31 -3.72 2.28", "Te 2.64 3.72 0.00", "Te 1.31 -3.73 -2.28", "Te -2.63 -3.73 0.00", "Te -0.01 0.00 4.57", "Te -0.01 0.00 -4.57"]}}, "run_times": ["r²SCAN relaxation of the host alone in the dipole's cell, with a search for lower electronic states, in our DFT code (624 atoms): 90 s on one H100.", "a search of a defect's sites and shapes, with the learned potential PET-MAD, 2 runs (576 to 624 atoms): 110 to 126 s each on 16 vCPUs (Intel Xeon).", "r²SCAN relaxation of the defect in the dipole's cell, with a search for lower electronic states, in our DFT code, 26 runs (624 atoms): 86 to 584 s each on one H100.", "relaxations with a learned potential, and not DFT, 7 runs (576 to 624 atoms): 4 to 11 s each on one shared H100.", "r²SCAN relaxation of the host after the guest has left, in the dipole's cell, with a search for lower electronic states, in our DFT code, 6 runs (624 atoms): 105 to 157 s each on one H100.", "HSE06 single point of the defect in the dipole's cell, with a search for lower electronic states, in our DFT code, 2 runs (624 atoms): 200 to 215 s each on one H100.", "HSE06 single point of the host alone in the dipole's cell, with a search for lower electronic states, in our DFT code (624 atoms): 216 s on one H100.", "r²SCAN relaxation of carriers that the clean core traps, in the dipole's cell, with a search for lower electronic states, in our DFT code, 7 runs (624 atoms): 167 to 563 s each on one H100.", "HSE06 single point of carriers that the clean core traps, in the dipole's cell, with a search for lower electronic states, in our DFT code, 2 runs (624 atoms): 215 to 216 s each on one H100.", "dielectric-dependent r²SCAN hybrid single point of the defect in the dipole's cell, with a search for lower electronic states, in our DFT code (624 atoms): 318 s on one H100.", "dielectric-dependent r²SCAN hybrid single point of the host alone in the dipole's cell, with a search for lower electronic states, in our DFT code (624 atoms): 301 s on one H100.", "r²SCAN relaxation of the host alone in the perfect supercell, with a search for lower electronic states, in our DFT code (576 atoms): 61 s on one H100.", "r²SCAN relaxation of the defect in the perfect supercell, with a search for lower electronic states, in our DFT code, 3 runs (576 atoms): 70 to 84 s each on one H100.", "HSE06 single point of the defect in the perfect supercell, with a search for lower electronic states, in our DFT code (576 atoms): 183 s on one H100.", "HSE06 single point of the host alone in the perfect supercell, with a search for lower electronic states, in our DFT code (576 atoms): 135 s on one H200.", "dielectric-dependent r²SCAN hybrid single point of the defect in the perfect supercell, with a search for lower electronic states, in our DFT code (576 atoms): 246 s on one H100.", "dielectric-dependent r²SCAN hybrid single point of the host alone in the perfect supercell, with a search for lower electronic states, in our DFT code (576 atoms): 201 s on one H200."]}